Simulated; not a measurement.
{"formula": "Rh3Ir3Pt", "space_group": "R-3", "property": "orbital make-up of the electronic states", "method": {"name": "r²SCAN, with Löwdin's projections of the states", "program": "our DFT code", "known_error": "In our tests on 61 crystals, our DFT code and VASP agreed within 0.05 eV on a centre and 1 point on a share nine times in ten, but another choice of orbitals often changes a share by 10 to 60% of itself, and typically moves a centre by 0.1 eV, or by 0.3 for an early metal's d and 0.7 for a metal's p."}, "notes": ["Our DFT code projects the states on free atoms' orbitals, made orthogonal by Löwdin's method, and our own script averages over energy, so counts and shares are approximate.", "A shell's centre is the mean energy of the middle 80% of its filled states, over all its element's atoms, and its marks are the means around their 10% and 90% points. Its count includes its share of the bonds, so a formally empty shell has one too.", "Energies are from the Fermi level, and states are counted down to −12 eV. A shell may have gaps between its marks, so its centre is a mean and needn't be a level. Weight in a distant band can pull a mark far out, and the centre too.", "Densities of states are of both spins, and are converged to about 5%, except beside narrow peaks and in dips. Those at the Fermi level are averaged over about 0.1 eV, so beside a steep edge they take in its tail.", "The rest of the states lies in shells that aren't named, such as most elements' outer s, or in no orbital, as between the atoms. Most metals' empty p shells aren't projected on, so their neighbours' counts and shares take in part of that weight.", "These states are calculated without spin–orbit coupling, which would split Ir 5d and Pt 5d."], "structure": {"cell": {"a": 7.179, "c": 13.307}, "sites": [["Rh", "18f", 0.0439, 0.2368, 0.4174], ["Ir", "18f", 0.0487, 0.2371, 0.918], ["Pt", "6c", 0, 0, 0.2492]], "relaxed_in": "r²SCAN", "starting_structure": "a calculated one from the Alexandria database"}, "values": {"filled_shells": {"Rh 4d": {"electrons_per_atom": 8.2, "centre_eV": -3.17, "lower_mark_eV": -6.0, "upper_mark_eV": -0.8}, "Ir 5d": {"electrons_per_atom": 7.8, "centre_eV": -3.82, "lower_mark_eV": -6.6, "upper_mark_eV": -0.9}, "Pt 5d": {"electrons_per_atom": 8.8, "centre_eV": -4.27, "lower_mark_eV": -6.6, "upper_mark_eV": -1.2}}, "states_at_the_fermi_level_per_eV_per_atom": 1.08, "mean_states_per_eV_per_atom_in_ranges_from_the_fermi_level": {"−1.5 to 0 eV": 1.05, "−0.3 to 0 eV": 1.0, "0 to 0.3 eV": 1.26, "0 to 1.5 eV": 1.02}, "shares_at_the_fermi_level_percent": {"Rh 4d": 44, "Ir 5d": 42, "Pt 5d": 10, "the rest": 5}, "states_at_the_fermi_level_per_eV_per_atom_of_its_element": {"Rh 4d": 1.1, "Ir 5d": 1.05, "Pt 5d": 0.73}}, "ground_state": {"method": "r²SCAN", "program": "our DFT code", "energy_above_hull_meV_per_atom": 36, "magnetic_order": "none"}, "notes_on_the_results": {"notes": ["Within 1.5 eV of the Fermi level the density of states, per eV and atom and averaged over about 0.1 eV, is highest (1.60) at +0.60 eV. Within 1.5 eV of the Fermi level it is lowest (0.25) at the upper end of that range."]}, "run_times": {"this_property": ["Our DFT code, r²SCAN single point with density of states (14 atoms, 7×7×7 k-mesh, 12×12×12 k-mesh for the density of states): 69 s on 16 vCPUs (Intel Xeon)."]}}